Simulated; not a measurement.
{"formula": "KAc2PaSe6", "space_group": "R3", "property": "relaxed structure and formation energy", "method": {"name": "r²SCAN+rVV10", "program": "dft", "known_error": "On compounds of Pa to Cm in our tests, with or without rVV10, it missed over 50 measured formation enthalpies by 0.07 to 0.08 eV per atom and 147 volumes by 2.2% on average."}, "notes": ["The values with spin–orbit coupling rest on a further run, with no atom moved. All the others leave it out. With Pa to Cm we haven't tested the coupling's effect on the formation energy against measurement, and it can differ much between functionals and between programs.", "The hull is built from a list of measured and predicted phases of these elements, in the same method. Most of those were relaxed by a learned potential and then loosely by DFT, which in a few left the potential's cell as it was.", "In our tests the cohesive energies of Th to Cm missed by up to 1 eV per atom.", "A label such as Ac1 counts that element's sites, in the structure's order.", "The formation energy is relative to bcc K, fcc Ac, tetragonal Pa and trigonal Se.", "Our list of phases has no other structure of this formula, so none was compared.", "Few compounds of Pa have been made, so a missing competing phase is likelier than usual.", "Actinium and protactinium have no stable isotopes, so this crystal is radioactive.", "The gap in r²SCAN+rVV10 is typically 20 to 30% too narrow, by our tests.", "With spin–orbit coupling a gap in r²SCAN+rVV10 is usually too narrow, so it needn't be nearer the real one than the gap without."], "values": {"formation_energy_eV_per_atom": -1.907, "energy_above_hull_meV_per_atom": 96, "cohesive_energy_eV_per_atom": 5.07, "band_gap_eV": 1.93, "gap_is_direct": false, "least_direct_gap_eV": 1.94, "density_g_per_cm3": 5.8, "volume_Å3_per_atom": 34.31, "magnetic_order": "none", "formation_energy_with_spin_orbit_eV_per_atom": -1.912, "band_gap_with_spin_orbit_eV": 1.73, "least_direct_gap_with_spin_orbit_eV": 1.75, "dimensions_of_bonding": 3, "is_polar": true, "nearest_neighbours_Å": {"Pa–Se": 2.78, "Ac–Se": 3.04, "K–Se": 3.13}, "neighbours": {"K": "6 Se (3 at 3.13 and 3 at 3.36 Å) [KSe₆ octahedron, angles 80 to 108°]", "Ac1": "6 Se (3 at 3.04 and 3 at 3.14 Å) [AcSe₆ octahedron, angles 75 to 102°]", "Ac2": "6 Se (3 at 3.10 and 3 at 3.14 Å) [AcSe₆ octahedron, angles 72 to 109°]", "Pa": "6 Se (3 at 2.78 and 3 at 2.79 Å) [PaSe₆ octahedron, angles 83 to 96°]", "Se1": "1 Pa at 2.79 Å, 2 Ac at 3.10 and 3.14 Å and 1 K at 3.36 Å", "Se2": "1 Pa at 2.78 Å, 2 Ac at 3.04 and 3.14 Å and 1 K at 3.13 Å"}, "lowest_mixture_of_other_formulas": [{"formula": "Ac2PaSe5", "space_group": "Pnma", "share_of_atoms": 0.533, "formation_energy_eV_per_atom": -2.171, "structure_is_from": "Alexandria"}, {"formula": "K3PaSe4", "space_group": "P2/c", "share_of_atoms": 0.267, "formation_energy_eV_per_atom": -1.612, "structure_is_by_analogy": true}, {"formula": "AcSe2", "space_group": "P2_1/c", "share_of_atoms": 0.2, "formation_energy_eV_per_atom": -2.076, "structure_is_by_analogy": true}], "energy_above_that_mixture_meV_per_atom": 96}, "structure": {"cell": {"a": 7.724, "c": 19.925}, "sites": [["K", "3a", 0, 0, 0], ["Ac", "3a", 0, 0, 0.21], ["Ac", "3a", 0, 0, 0.7264], ["Pa", "3a", 0, 0, 0.5209], ["Se", "9b", 0.0477, 0.343, 0.1136], ["Se", "9b", 0.0674, 0.6851, 0.277]], "relaxed_in": "r²SCAN+rVV10", "before_relaxation": {"source": "a calculated one from the Alexandria database", "space_group": "R3", "cell": {"a": 7.772, "c": 20.456}, "sites": [["K", "3a", 0, 0, 0], ["Ac", "3a", 0, 0, 0.2088], ["Ac", "3a", 0, 0, 0.7254], ["Pa", "3a", 0, 0, 0.5243], ["Se", "9b", 0.0422, 0.3461, 0.1184], ["Se", "9b", 0.0749, 0.6964, 0.279]]}}, "notes_on_the_results": {"notes": ["DFT reaches this structure both by itself and after a learned potential has taken the relaxation's first steps. No distortion of lower symmetry was looked for, except any that an order of spins or orbitals brings, so the crystal may be unstable against one.", "Through its 6 Se, Ac1 shares edges with 3 Pa, and corners with 6 Ac (Ac–Se–Ac 119 to 137°). Through its 6 Se, Ac2 shares a face with 1 Pa, and corners with 6 Ac (Ac–Se–Ac 119 to 137°) and 3 Pa. Through its 6 Se, Pa shares a face with 1 Ac, edges with 3 Ac, and corners with 3 Ac. That count leaves out K.", "No moments survive from a start with parallel spins.", "The band gap is indirect, from the zone-boundary point k = (0, 0.5, 1) to the zone-boundary point k = (0.5, 0, 0.5). The least direct gap lies at the zone-boundary point k = (0, 0.5, 1). Here k is in the reciprocal axes of the conventional cell."]}, "run_times": {"relaxation_and_ground_state": ["The learned potential PET-MAD, first guess at the structure, which DFT may not use (10 atoms): 10 s on 4 vCPUs (Intel Xeon).", "r²SCAN+rVV10 single point, 4 runs (10 atoms): from 55 s (16 k-points) to 3.0 min (3×3×3 k-mesh, spin-polarised) on 4 vCPUs (Intel Xeon), summing to 7.9 min.", "r²SCAN+rVV10 relaxation, 2 runs (10 atoms): 5.4 min (16 k-points, 6 steps) and 5.5 min (3×3×3 k-mesh, 8 steps) on 4 vCPUs (Intel Xeon).", "r²SCAN+rVV10 single point with band energies, 2 runs (10 atoms, 3×3×3 k-mesh): 35 s (bands at 48 k-points) and 50 s (bands at 46 k-points) on 16 vCPUs (Intel Xeon).", "r²SCAN+rVV10+SOC single point with band energies, 2 runs (10 atoms, 16 k-points): 80 s (bands at 9 k-points) and 8.4 min (with a search for the band edges over many further k-points) on 16 vCPUs (Intel Xeon).", "Together these used 4.2 vCPU-hours."]}}